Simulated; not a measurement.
{"formula": "La2IrPdC", "space_group": "P4/mmm", "property": "plasma frequency and Fermi velocity", "method": {"name": "r²SCAN", "program": "The DFT code and BoltzTraP2 26.3.1", "known_error": "In our tests on 28 metals, its plasma frequencies missed the measured ones by 13% in the median and were mostly too high, most of all in the magnets Fe and FeSn, at 1.7 and 2.6 times the measured."}, "notes": ["BoltzTraP2 interpolated the bands from 184 irreducible k-points. The sums over the Fermi surface are at 300 K, without spin–orbit coupling. The plasma frequency is Drude's, unscreened. All electrons are taken to have one mean free path λ, which isn't calculated. Correlations that make electrons heavier are left out."], "structure": {"cell": {"a": 5.336, "c": 3.834}, "sites": [["La", "2e", 0, 0.5, 0.5], ["Ir", "1a", 0, 0, 0], ["Pd", "1c", 0.5, 0.5, 0], ["C", "1b", 0, 0, 0.5]], "relaxed_in": "r²SCAN", "starting_structure": "a calculated one from the Alexandria database"}, "values": {"plasma_frequency_eV": 4.45, "rms_fermi_velocity_1e5_m_per_s": 6.48, "resistivity_times_mean_free_path_1e-16_ohm_m2": 16.5, "lowest_plasma_frequency_eV": 3.58, "highest_plasma_frequency_eV": 5.82, "resistivity_times_mean_free_path_along_best_axis_1e-16_ohm_m2": 10.6, "resistivity_times_mean_free_path_along_worst_axis_1e-16_ohm_m2": 22.9}, "ground_state": {"method": "r²SCAN", "program": "dft", "energy_above_hull_meV_per_atom": 31, "magnetic_order": "none"}, "notes_on_the_results": {"notes": ["The plasma frequency is 3.58 eV in the ab plane and 5.82 along c, with a root mean square of 4.45. On their own k-mesh, these sums have 0.39 states per eV and atom at the Fermi level.", "The resistivity times λ is 22.9 × 10⁻¹⁶ Ω m² in the ab plane and 10.6 along c, with a harmonic mean of 16.5."]}, "run_times": {"this_property": ["r²SCAN single point with band energies, 3 runs (5 atoms, 432 k-points): from 11 s (bands at 80 k-points) to 23 s (bands at 320 k-points) on 4 vCPUs (AMD EPYC), summing to 49 s.", "BoltzTraP2, band interpolation and Boltzmann transport, 2 runs (5 atoms, 5 bands): 6 s (80 irreducible k-points) and 7 s (184 irreducible k-points) on 4 vCPUs (Intel Xeon).", "Together these used 4.1 vCPU-minutes."]}}